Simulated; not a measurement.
{"material": "amorphous Ta₀.₈Mg₀.₂O₁.₃₄N₀.₅₇ on GaN", "family": "amorphous insulators on GaN and silicon carbide", "design": {"channel": "GaN", "host": "Ta", "guest": "Mg", "share": 0.2, "nitrogen": 0.3}, "what": "one periodic stack of amorphous Ta₀.₈Mg₀.₂O₁.₃₄N₀.₅₇ and GaN(0001), with two interfaces", "formula": "Ga120Mg8Ta30H18N144O56", "method": "Quenched from the melt with the learned potential PET-MAD, and partly relaxed in r²SCAN with the channel's inner planes held. The barriers use this stack's line-up, HSE06 edges for the channel, and dielectric-dependent PBE0 edges for the vibrating glass. The channel is two mirrored halves, whose backs are capped with hydrogen and face each other across a gap.", "check_against_measurements": {"summary": "Barriers for holes were compared with 18 photoemission values from three groups, mostly of simple oxides on GaN. A change of insulator within one group's values was 0.63 eV off, against 1.03 eV for predicting no change, but among the metal oxides alone it was hardly better than predicting no change. Barriers for electrons failed the same check (1.6 eV off, no better than no change), and oxynitrides, the interface's own dipole and the other properties are unchecked.", "properties": {"barrier for holes": {"bar": "missed, with an error in a change of 0.63 eV, where 0.5 was allowed and predicting no change gives 1.03", "least_change_taken_as_resolved": "0.65 eV"}}, "failed": {"barrier for electrons": "an error in a change of 1.63 eV, against a bar of 0.50 and 1.60 for predicting no change"}}, "known_limit": "Against 12 measured cases on GaN and SiC, ten of this method's conduction edges were within about 0.8 eV, as often high as low. MgO's was about 3 eV too low, and that of an oxide of Al and Ti 1.5 eV too high. So a change in the barrier for electrons between insulators was no better than predicting none.", "caveats": ["By our own rule, a cell is partly crystallised if its cations' strongest Bragg peak is over half a perfect crystal's. Glassy ones have 0.15 to 0.4 of it, and some lie between.", "The hybrid's gaps of these glasses can miss those of real films by about 2 eV either way. Silica's is 9.9 eV against a measured 8.9 (Afanas'ev and Stesmans, 2000), and MgO's barriers on GaN are 2.3 eV for holes and 0.1 for electrons, against a measured 1.2 and 2.8 (Supardan and colleagues, 2019)."], "against_photoemission": "This very pair wasn't compared. In the check's Ta₂O₅ on GaN, the insulator's conduction edge over the channel's valence edge is 0.78 eV above one group's measured value, and the barrier for holes is 0.44 eV above one group's measured value. Nitrogen moves the valence edge, and this design may miss by another amount.", "quench_ps": 13.8, "partly_crystallised": false, "strongest_bragg_peak_of_the_cations": 0.368, "barriers_ev": {"electrons": 0.585, "holes": 0.176}, "r2scan_gap_at_one_k_point_ev": 1.842, "largest_force_left_ev_angstrom": 0.141, "structure_from_learned_potential": {"lattice_angstrom": [[9.567, 5.524, 0.0], [-9.567, 5.524, 0.0], [0.0, 0.0, 46.703]], "sites_fractional": [["Ga", 0.001, 0.5032, 0.5993], ["Ga", 0.1687, 0.8335, 0.6028], ["Ga", 0.0024, 0.0005, 0.5994], ["Ga", 0.1672, 0.331, 0.6028], ["Ga", 0.3329, 0.6656, 0.6008], ["Ga", 0.3314, 0.1655, 0.6006], ["Ga", 0.4956, 0.4992, 0.6015], ["Ga", 0.6649, 0.8324, 0.5993], ["Ga", 0.5009, 0.0019, 0.5987], ["Ga", 0.6695, 0.3375, 0.6012], ["Ga", 0.8335, 0.6673, 0.5998], ["Ga", 0.8332, 0.1659, 0.6012], ["N", 0.1687, 0.6685, 0.5869], ["N", 0.3338, 0.0007, 0.5871], ["N", 0.1665, 0.167, 0.5864], ["N", 0.3298, 0.4981, 0.5867], ["N", 0.4992, 0.8335, 0.5863], ["N", 0.5003, 0.3332, 0.5883], ["N", 0.6652, 0.6656, 0.587], ["N", 0.8334, 0.9997, 0.587], ["N", 0.669, 0.1701, 0.5874], ["N", 0.8326, 0.501, 0.5859], ["N", 0.0014, 0.8332, 0.5874], ["N", 0.0002, 0.3329, 0.5884], ["Ga", 0.1676, 0.6676, 0.5453], ["Ga", 0.3328, 0.9998, 0.5453], ["Ga", 0.1671, 0.1676, 0.5451], ["Ga", 0.3326, 0.4996, 0.5454], ["Ga", 0.4996, 0.8328, 0.5448], ["Ga", 0.5002, 0.3336, 0.5458], ["Ga", 0.6662, 0.6661, 0.5452], ["Ga", 0.8335, 0.0002, 0.5451], ["Ga", 0.6675, 0.1678, 0.5452], ["Ga", 0.8331, 0.5001, 0.5447], ["Ga", 0.0006, 0.8332, 0.5454], ["Ga", 0.0008, 0.3332, 0.5458], ["N", 0.0, 0.5, 0.5315], ["N", 0.1667, 0.8333, 0.5315], ["N", 0.0, 0.0, 0.5315], ["N", 0.1667, 0.3333, 0.5315], ["N", 0.3333, 0.6667, 0.5315], ["N", 0.3333, 0.1667, 0.5315], ["N", 0.5, 0.5, 0.5315], ["N", 0.6667, 0.8333, 0.5315], ["N", 0.5, 0.0, 0.5315], ["N", 0.6667, 0.3333, 0.5315], ["N", 0.8333, 0.6667, 0.5315], ["N", 0.8333, 0.1667, 0.5315], ["Ga", 0.0, 0.5, 0.4895], ["Ga", 0.1667, 0.8333, 0.4895], ["Ga", 0.0, 0.0, 0.4895], ["Ga", 0.1667, 0.3333, 0.4895], ["Ga", 0.3333, 0.6667, 0.4895], ["Ga", 0.3333, 0.1667, 0.4895], ["Ga", 0.5, 0.5, 0.4895], ["Ga", 0.6667, 0.8333, 0.4895], ["Ga", 0.5, 0.0, 0.4895], ["Ga", 0.6667, 0.3333, 0.4895], ["Ga", 0.8333, 0.6667, 0.4895], ["Ga", 0.8333, 0.1667, 0.4895], ["N", 0.1667, 0.6667, 0.4758], ["N", 0.3333, 1.0, 0.4758], ["N", 0.1667, 0.1667, 0.4758], ["N", 0.3333, 0.5, 0.4758], ["N", 0.5, 0.8333, 0.4758], ["N", 0.5, 0.3333, 0.4758], ["N", 0.6667, 0.6667, 0.4758], ["N", 0.8333, 1.0, 0.4758], ["N", 0.6667, 0.1667, 0.4758], ["N", 0.8333, 0.5, 0.4758], ["N", 0.0, 0.8333, 0.4758], ["N", 1.0, 0.3333, 0.4758], ["Ga", 0.1667, 0.6667, 0.4339], ["Ga", 0.3333, 1.0, 0.4339], ["Ga", 0.1667, 0.1667, 0.4339], ["Ga", 0.3333, 0.5, 0.4339], ["Ga", 0.5, 0.8333, 0.4339], ["Ga", 0.5, 0.3333, 0.4339], ["Ga", 0.6667, 0.6667, 0.4339], ["Ga", 0.8333, 1.0, 0.4339], ["Ga", 0.6667, 0.1667, 0.4339], ["Ga", 0.8333, 0.5, 0.4339], ["Ga", 0.0, 0.8333, 0.4339], ["Ga", 1.0, 0.3333, 0.4339], ["N", 0.0, 0.5, 0.4202], ["N", 0.1667, 0.8333, 0.4202], ["N", 0.0, 0.0, 0.4202], ["N", 0.1667, 0.3333, 0.4202], ["N", 0.3333, 0.6667, 0.4202], ["N", 0.3333, 0.1667, 0.4202], ["N", 0.5, 0.5, 0.4202], ["N", 0.6667, 0.8333, 0.4202], ["N", 0.5, 0.0, 0.4202], ["N", 0.6667, 0.3333, 0.4202], ["N", 0.8333, 0.6667, 0.4202], ["N", 0.8333, 0.1667, 0.4202], ["Ga", 0.0, 0.5, 0.3783], ["Ga", 0.1667, 0.8333, 0.3783], ["Ga", 0.0, 0.0, 0.3783], ["Ga", 0.1667, 0.3333, 0.3783], ["Ga", 0.3333, 0.6667, 0.3783], ["Ga", 0.3333, 0.1667, 0.3783], ["Ga", 0.5, 0.5, 0.3783], ["Ga", 0.6667, 0.8333, 0.3783], ["Ga", 0.5, 0.0, 0.3783], ["Ga", 0.6667, 0.3333, 0.3783], ["Ga", 0.8333, 0.6667, 0.3783], ["Ga", 0.8333, 0.1667, 0.3783], ["N", 0.1667, 0.6667, 0.3646], ["N", 0.3333, 1.0, 0.3646], ["N", 0.1667, 0.1667, 0.3646], ["N", 0.3333, 0.5, 0.3646], ["N", 0.5, 0.8333, 0.3646], ["N", 0.5, 0.3333, 0.3646], ["N", 0.6667, 0.6667, 0.3646], ["N", 0.8333, 1.0, 0.3646], ["N", 0.6667, 0.1667, 0.3646], ["N", 0.8333, 0.5, 0.3646], ["N", 0.0, 0.8333, 0.3646], ["N", 1.0, 0.3333, 0.3646], ["H", 0.3333, 1.0, 0.3428], ["H", 0.1667, 0.1667, 0.3428], ["H", 0.3333, 0.5, 0.3428], ["H", 0.5, 0.8333, 0.3428], ["H", 0.6667, 0.6667, 0.3428], ["H", 0.6667, 0.1667, 0.3428], ["H", 0.8333, 0.5, 0.3428], ["H", 0.0, 0.8333, 0.3428], ["H", 1.0, 0.3333, 0.3428], ["Ga", 0.9975, 0.5002, 0.0024], ["Ga", 0.1684, 0.8395, 0.9997], ["Ga", 0.0002, 0.003, 0.999], ["Ga", 0.1651, 0.3344, 0.999], ["Ga", 0.3291, 0.6676, 0.0025], ["Ga", 0.3326, 0.1699, 0.9996], ["Ga", 0.5002, 0.5047, 0.9995], ["Ga", 0.6649, 0.8323, 0.9998], ["Ga", 0.5045, 0.0055, 0.9994], ["Ga", 0.6666, 0.3361, 0.0014], ["Ga", 0.8354, 0.6696, 0.003], ["Ga", 0.8342, 0.1676, 0.0006], ["N", 0.1642, 0.6713, 0.0139], ["N", 0.3379, 0.0055, 0.013], ["N", 0.1656, 0.1682, 0.0136], ["N", 0.3306, 0.5007, 0.0142], ["N", 0.4982, 0.8353, 0.0138], ["N", 0.4989, 0.3364, 0.0134], ["N", 0.6664, 0.6682, 0.014], ["N", 0.8322, 0.9985, 0.0134], ["N", 0.6699, 0.1708, 0.0141], ["N", 0.8325, 0.5013, 0.0157], ["N", 0.0025, 0.8395, 0.0139], ["N", 0.0001, 0.3335, 0.0141], ["Ga", 0.1663, 0.6677, 0.0559], ["Ga", 0.3345, 0.0011, 0.0552], ["Ga", 0.1665, 0.1669, 0.0553], ["Ga", 0.3328, 0.4993, 0.0557], ["Ga", 0.5003, 0.8342, 0.0556], ["Ga", 0.4996, 0.3336, 0.0554], ["Ga", 0.6659, 0.6667, 0.0558], ["Ga", 0.8336, 0.9995, 0.0553], ["Ga", 0.6674, 0.1672, 0.0557], ["Ga", 0.8331, 0.4998, 0.0566], ["Ga", 0.001, 0.835, 0.0557], ["Ga", 0.0004, 0.3329, 0.0558], ["N", 0.0, 0.5, 0.0693], ["N", 0.1667, 0.8333, 0.0693], ["N", 0.0, 0.0, 0.0693], ["N", 0.1667, 0.3333, 0.0693], ["N", 0.3333, 0.6667, 0.0693], ["N", 0.3333, 0.1667, 0.0693], ["N", 0.5, 0.5, 0.0693], ["N", 0.6667, 0.8333, 0.0693], ["N", 0.5, 0.0, 0.0693], ["N", 0.6667, 0.3333, 0.0693], ["N", 0.8333, 0.6667, 0.0693], ["N", 0.8333, 0.1667, 0.0693], ["Ga", 0.0, 0.5, 0.1112], ["Ga", 0.1667, 0.8333, 0.1112], ["Ga", 0.0, 0.0, 0.1112], ["Ga", 0.1667, 0.3333, 0.1112], ["Ga", 0.3333, 0.6667, 0.1112], ["Ga", 0.3333, 0.1667, 0.1112], ["Ga", 0.5, 0.5, 0.1112], ["Ga", 0.6667, 0.8333, 0.1112], ["Ga", 0.5, 0.0, 0.1112], ["Ga", 0.6667, 0.3333, 0.1112], ["Ga", 0.8333, 0.6667, 0.1112], ["Ga", 0.8333, 0.1667, 0.1112], ["N", 0.1667, 0.6667, 0.1249], ["N", 0.3333, 1.0, 0.1249], ["N", 0.1667, 0.1667, 0.1249], ["N", 0.3333, 0.5, 0.1249], ["N", 0.5, 0.8333, 0.1249], ["N", 0.5, 0.3333, 0.1249], ["N", 0.6667, 0.6667, 0.1249], ["N", 0.8333, 1.0, 0.1249], ["N", 0.6667, 0.1667, 0.1249], ["N", 0.8333, 0.5, 0.1249], ["N", 0.0, 0.8333, 0.1249], ["N", 1.0, 0.3333, 0.1249], ["Ga", 0.1667, 0.6667, 0.1668], ["Ga", 0.3333, 1.0, 0.1668], ["Ga", 0.1667, 0.1667, 0.1668], ["Ga", 0.3333, 0.5, 0.1668], ["Ga", 0.5, 0.8333, 0.1668], ["Ga", 0.5, 0.3333, 0.1668], ["Ga", 0.6667, 0.6667, 0.1668], ["Ga", 0.8333, 1.0, 0.1668], ["Ga", 0.6667, 0.1667, 0.1668], ["Ga", 0.8333, 0.5, 0.1668], ["Ga", 0.0, 0.8333, 0.1668], ["Ga", 1.0, 0.3333, 0.1668], ["N", 0.0, 0.5, 0.1805], ["N", 0.1667, 0.8333, 0.1805], ["N", 0.0, 0.0, 0.1805], ["N", 0.1667, 0.3333, 0.1805], ["N", 0.3333, 0.6667, 0.1805], ["N", 0.3333, 0.1667, 0.1805], ["N", 0.5, 0.5, 0.1805], ["N", 0.6667, 0.8333, 0.1805], ["N", 0.5, 0.0, 0.1805], ["N", 0.6667, 0.3333, 0.1805], ["N", 0.8333, 0.6667, 0.1805], ["N", 0.8333, 0.1667, 0.1805], ["Ga", 0.0, 0.5, 0.2224], ["Ga", 0.1667, 0.8333, 0.2224], ["Ga", 0.0, 0.0, 0.2224], ["Ga", 0.1667, 0.3333, 0.2224], ["Ga", 0.3333, 0.6667, 0.2224], ["Ga", 0.3333, 0.1667, 0.2224], ["Ga", 0.5, 0.5, 0.2224], ["Ga", 0.6667, 0.8333, 0.2224], ["Ga", 0.5, 0.0, 0.2224], ["Ga", 0.6667, 0.3333, 0.2224], ["Ga", 0.8333, 0.6667, 0.2224], ["Ga", 0.8333, 0.1667, 0.2224], ["N", 0.1667, 0.6667, 0.2361], ["N", 0.3333, 1.0, 0.2361], ["N", 0.1667, 0.1667, 0.2361], ["N", 0.3333, 0.5, 0.2361], ["N", 0.5, 0.8333, 0.2361], ["N", 0.5, 0.3333, 0.2361], ["N", 0.6667, 0.6667, 0.2361], ["N", 0.8333, 1.0, 0.2361], ["N", 0.6667, 0.1667, 0.2361], ["N", 0.8333, 0.5, 0.2361], ["N", 0.0, 0.8333, 0.2361], ["N", 1.0, 0.3333, 0.2361], ["H", 0.3333, 1.0, 0.258], ["H", 0.1667, 0.1667, 0.258], ["H", 0.3333, 0.5, 0.258], ["H", 0.5, 0.8333, 0.258], ["H", 0.6667, 0.6667, 0.258], ["H", 0.6667, 0.1667, 0.258], ["H", 0.8333, 0.5, 0.258], ["H", 0.0, 0.8333, 0.258], ["H", 1.0, 0.3333, 0.258], ["N", 0.1773, 0.8401, 0.6424], ["N", 0.1663, 0.0034, 0.6925], ["O", 0.0248, 0.3337, 0.9117], ["Ta", 0.9458, 0.2792, 0.774], ["O", 0.6591, 0.2561, 0.8217], ["Ta", 0.7235, 0.852, 0.7201], ["N", 0.9069, 0.2394, 0.8571], ["N", 0.2844, 0.0184, 0.9027], ["Mg", 0.3966, 0.922, 0.8888], ["O", 0.2197, 0.1724, 0.7562], ["O", 0.3076, 0.6594, 0.9616], ["O", 0.7463, 0.9121, 0.8421], ["Ta", 0.8328, 0.5113, 0.9438], ["O", 0.32, 0.189, 0.9597], ["Mg", 0.7018, 0.1996, 0.6641], ["O", 0.346, 0.3359, 0.6884], ["Mg", 0.6231, 0.3641, 0.8885], ["N", 0.1533, 0.3269, 0.9578], ["Ta", 0.6823, 0.7089, 0.8353], ["O", 0.497, 0.6271, 0.6892], ["Ta", 0.1797, 0.8391, 0.6802], ["O", 0.3552, 0.8756, 0.8471], ["O", 0.9836, 0.5459, 0.9111], ["O", 0.4887, 0.5155, 0.6402], ["O", 0.3033, 0.1515, 0.6398], ["N", 0.4738, 0.5146, 0.9595], ["O", 0.736, 0.2779, 0.9061], ["Ta", 0.0288, 0.4791, 0.7094], ["N", 0.3734, 0.8641, 0.6906], ["O", 0.0148, 0.0234, 0.9583], ["N", 0.4335, 0.345, 0.9047], ["N", 0.1862, 0.3275, 0.6432], ["O", 0.5245, 0.0006, 0.6387], ["O", 0.2368, 0.2914, 0.8592], ["Ta", 0.5123, 0.4803, 0.7107], ["Ta", 0.93, 0.6767, 0.885], ["Ta", 0.6527, 0.9772, 0.9376], ["O", 0.9998, 0.1304, 0.6871], ["N", 0.6341, 0.8227, 0.9594], ["O", 0.866, 0.3789, 0.7874], ["Mg", 0.0918, 0.0059, 0.7343], ["O", 0.1455, 0.1515, 0.9133], ["Ta", 0.4966, 0.085, 0.8307], ["N", 0.7, 0.5515, 0.8151], ["O", 0.7509, 0.5433, 0.9102], ["O", 0.592, 0.1658, 0.6987], ["Ta", 0.8028, 0.4553, 0.8213], ["Ta", 0.3148, 0.4958, 0.6625], ["O", 0.9854, 0.4946, 0.963], ["Ta", 0.6491, 0.9261, 0.7843], ["O", 0.0715, 0.5881, 0.7458], ["Ta", 0.0259, 0.6791, 0.7738], ["O", 0.5693, 0.4264, 0.745], ["N", 0.1015, 0.7307, 0.8676], ["Ta", 0.7683, 0.0536, 0.8683], ["Mg", 0.1314, 0.4962, 0.9383], ["O", 0.8592, 0.377, 0.6867], ["N", 0.5148, 0.9694, 0.7988], ["Ta", 0.899, 0.3664, 0.8866], ["Ta", 0.4941, 0.8453, 0.6596], ["O", 0.1274, 0.8754, 0.7631], ["Ta", 0.525, 0.9976, 0.7151], ["Ta", 0.6357, 0.5721, 0.7753], ["O", 0.2036, 0.54, 0.849], ["Ta", 0.8447, 0.5166, 0.6615], ["O", 0.3453, 0.461, 0.7379], ["Ta", 0.1875, 0.6975, 0.8368], ["N", 0.3538, 0.6716, 0.6419], ["O", 0.8142, 0.6494, 0.6398], ["O", 0.6849, 0.3632, 0.9621], ["N", 0.8309, 0.4711, 0.862], ["O", 0.6674, 0.5124, 0.6879], ["O", 0.8206, 0.1411, 0.6416], ["N", 0.6626, 0.9567, 0.6896], ["O", 0.5245, 0.6179, 0.8559], ["O", 0.8437, 0.1414, 0.9607], ["Mg", 0.1076, 0.3312, 0.8366], ["O", 0.7, 0.3509, 0.6412], ["O", 0.8555, 0.6625, 0.9641], ["O", 0.9708, 0.3123, 0.735], ["O", 0.0118, 0.6478, 0.6905], ["O", 0.4693, 0.206, 0.862], ["O", 0.9805, 0.527, 0.6377], ["O", 0.8279, 0.0937, 0.7871], ["O", 0.3261, 0.5212, 0.9141], ["O", 0.833, 0.736, 0.86], ["O", 0.8071, 0.8329, 0.6845], ["O", 0.1832, 0.8803, 0.9611], ["Ta", 0.3376, 0.3515, 0.9405], ["O", 0.4485, 0.4405, 0.7912], ["Ta", 0.3279, 0.955, 0.7801], ["Ta", 0.9949, 0.168, 0.9347], ["N", 0.8181, 0.0459, 0.9078], ["O", 0.8406, 0.6333, 0.7665], ["O", 0.6364, 0.6684, 0.7364], ["O", 0.8882, 0.9452, 0.7388], ["N", 0.1831, 0.5018, 0.6916], ["Ta", 0.8557, 0.0112, 0.6637], ["Mg", 0.6603, 0.6623, 0.6594], ["Mg", 0.3406, 0.4963, 0.872], ["O", 0.5533, 0.0356, 0.9611], ["O", 0.664, 0.837, 0.6401], ["O", 0.4222, 0.0262, 0.7453], ["N", 0.6127, 0.919, 0.7449], ["N", 0.3489, 0.0801, 0.8087], ["N", 0.0018, 0.6139, 0.8137], ["Ta", 0.4541, 0.6772, 0.9389], ["O", 0.0018, 0.0171, 0.6396], ["N", 0.1219, 0.3386, 0.7916], ["Ta", 0.1931, 0.1639, 0.6676], ["O", 0.2381, 0.7657, 0.794], ["Ta", 0.2821, 0.3487, 0.7694], ["Ta", 0.1495, 0.9751, 0.932], ["Ta", 0.3129, 0.1953, 0.8818], ["N", 0.6412, 0.7439, 0.7938], ["N", 0.496, 0.8396, 0.9146], ["O", 0.5962, 0.048, 0.8667], ["O", 0.9959, 0.8227, 0.9135]]}, "structure_after_r2scan": {"lattice_angstrom": [[9.567, 5.524, 0.0], [-9.567, 5.524, 0.0], [0.0, 0.0, 46.703]], "sites_fractional": [["Ga", 0.002, 0.5019, 0.599], ["Ga", 0.1697, 0.8324, 0.603], ["Ga", 0.0028, 0.9987, 0.5991], ["Ga", 0.1693, 0.3299, 0.6031], ["Ga", 0.3341, 0.6643, 0.6008], ["Ga", 0.332, 0.1638, 0.6007], ["Ga", 0.4975, 0.4981, 0.6012], ["Ga", 0.6668, 0.8313, 0.5992], ["Ga", 0.5022, 0.0006, 0.5988], ["Ga", 0.671, 0.3359, 0.6012], ["Ga", 0.8347, 0.6656, 0.5996], ["Ga", 0.8346, 0.164, 0.6016], ["N", 0.1701, 0.6677, 0.5869], ["N", 0.335, 0.9993, 0.5872], ["N", 0.1674, 0.1657, 0.5865], ["N", 0.3315, 0.4972, 0.5866], ["N", 0.5008, 0.8325, 0.5864], ["N", 0.5013, 0.3314, 0.5882], ["N", 0.6669, 0.6648, 0.5868], ["N", 0.8344, 0.999, 0.5867], ["N", 0.6705, 0.1686, 0.5875], ["N", 0.8335, 0.4996, 0.5857], ["N", 0.0028, 0.8317, 0.5873], ["N", 0.0014, 0.3314, 0.5885], ["Ga", 0.1678, 0.6676, 0.5454], ["Ga", 0.3329, 0.9997, 0.5454], ["Ga", 0.1671, 0.1675, 0.5452], ["Ga", 0.3327, 0.4994, 0.5455], ["Ga", 0.4996, 0.8326, 0.5449], ["Ga", 0.5003, 0.3332, 0.5459], ["Ga", 0.6664, 0.666, 0.5452], ["Ga", 0.8335, 0.0002, 0.545], ["Ga", 0.6677, 0.1676, 0.5454], ["Ga", 0.833, 0.4998, 0.5447], ["Ga", 0.0008, 0.833, 0.5454], ["Ga", 0.0008, 0.3329, 0.546], ["N", 0.0, 0.5, 0.5315], ["N", 0.1667, 0.8333, 0.5315], ["N", 0.0, 0.0, 0.5315], ["N", 0.1667, 0.3333, 0.5315], ["N", 0.3333, 0.6667, 0.5315], ["N", 0.3333, 0.1667, 0.5315], ["N", 0.5, 0.5, 0.5315], ["N", 0.6667, 0.8333, 0.5315], ["N", 0.5, 0.0, 0.5315], ["N", 0.6667, 0.3333, 0.5315], ["N", 0.8333, 0.6667, 0.5315], ["N", 0.8333, 0.1667, 0.5315], ["Ga", 0.0, 0.5, 0.4895], ["Ga", 0.1667, 0.8333, 0.4895], ["Ga", 0.0, 0.0, 0.4895], ["Ga", 0.1667, 0.3333, 0.4895], ["Ga", 0.3333, 0.6667, 0.4895], ["Ga", 0.3333, 0.1667, 0.4895], ["Ga", 0.5, 0.5, 0.4895], ["Ga", 0.6667, 0.8333, 0.4895], ["Ga", 0.5, 0.0, 0.4895], ["Ga", 0.6667, 0.3333, 0.4895], ["Ga", 0.8333, 0.6667, 0.4895], ["Ga", 0.8333, 0.1667, 0.4895], ["N", 0.1667, 0.6667, 0.4758], ["N", 0.3333, 1.0, 0.4758], ["N", 0.1667, 0.1667, 0.4758], ["N", 0.3333, 0.5, 0.4758], ["N", 0.5, 0.8333, 0.4758], ["N", 0.5, 0.3333, 0.4758], ["N", 0.6667, 0.6667, 0.4758], ["N", 0.8333, 1.0, 0.4758], ["N", 0.6667, 0.1667, 0.4758], ["N", 0.8333, 0.5, 0.4758], ["N", 0.0, 0.8333, 0.4758], ["N", 1.0, 0.3333, 0.4758], ["Ga", 0.1667, 0.6667, 0.4339], ["Ga", 0.3333, 1.0, 0.4339], ["Ga", 0.1667, 0.1667, 0.4339], ["Ga", 0.3333, 0.5, 0.4339], ["Ga", 0.5, 0.8333, 0.4339], ["Ga", 0.5, 0.3333, 0.4339], ["Ga", 0.6667, 0.6667, 0.4339], ["Ga", 0.8333, 1.0, 0.4339], ["Ga", 0.6667, 0.1667, 0.4339], ["Ga", 0.8333, 0.5, 0.4339], ["Ga", 0.0, 0.8333, 0.4339], ["Ga", 1.0, 0.3333, 0.4339], ["N", 0.0, 0.5, 0.4202], ["N", 0.1667, 0.8333, 0.4202], ["N", 0.0, 0.0, 0.4202], ["N", 0.1667, 0.3333, 0.4202], ["N", 0.3333, 0.6667, 0.4202], ["N", 0.3333, 0.1667, 0.4202], ["N", 0.5, 0.5, 0.4202], ["N", 0.6667, 0.8333, 0.4202], ["N", 0.5, 0.0, 0.4202], ["N", 0.6667, 0.3333, 0.4202], ["N", 0.8333, 0.6667, 0.4202], ["N", 0.8333, 0.1667, 0.4202], ["Ga", 0.0, 0.5, 0.3783], ["Ga", 0.1667, 0.8333, 0.3783], ["Ga", 0.0, 0.0, 0.3783], ["Ga", 0.1667, 0.3333, 0.3783], ["Ga", 0.3333, 0.6667, 0.3783], ["Ga", 0.3333, 0.1667, 0.3783], ["Ga", 0.5, 0.5, 0.3783], ["Ga", 0.6667, 0.8333, 0.3783], ["Ga", 0.5, 0.0, 0.3783], ["Ga", 0.6667, 0.3333, 0.3783], ["Ga", 0.8333, 0.6667, 0.3783], ["Ga", 0.8333, 0.1667, 0.3783], ["N", 0.1667, 0.6667, 0.3646], ["N", 0.3333, 1.0, 0.3646], ["N", 0.1667, 0.1667, 0.3646], ["N", 0.3333, 0.5, 0.3646], ["N", 0.5, 0.8333, 0.3646], ["N", 0.5, 0.3333, 0.3646], ["N", 0.6667, 0.6667, 0.3646], ["N", 0.8333, 1.0, 0.3646], ["N", 0.6667, 0.1667, 0.3646], ["N", 0.8333, 0.5, 0.3646], ["N", 0.0, 0.8333, 0.3646], ["N", 1.0, 0.3333, 0.3646], ["H", 0.3333, 1.0, 0.3428], ["H", 0.1667, 0.1667, 0.3428], ["H", 0.3333, 0.5, 0.3428], ["H", 0.5, 0.8333, 0.3428], ["H", 0.6667, 0.6667, 0.3428], ["H", 0.6667, 0.1667, 0.3428], ["H", 0.8333, 0.5, 0.3428], ["H", 0.0, 0.8333, 0.3428], ["H", 1.0, 0.3333, 0.3428], ["Ga", 0.9969, 0.4992, 0.0022], ["Ga", 0.1676, 0.838, 0.9996], ["Ga", 0.9994, 0.0012, 0.9988], ["Ga", 0.1639, 0.3322, 0.9984], ["Ga", 0.3283, 0.6663, 0.0019], ["Ga", 0.3317, 0.1686, 0.9994], ["Ga", 0.4985, 0.5027, 0.9992], ["Ga", 0.6632, 0.8305, 0.9994], ["Ga", 0.5035, 0.0041, 0.9993], ["Ga", 0.6659, 0.3344, 0.0012], ["Ga", 0.8342, 0.6684, 0.0026], ["Ga", 0.8331, 0.1656, 0.0002], ["N", 0.1638, 0.67, 0.0139], ["N", 0.337, 0.0044, 0.0129], ["N", 0.1647, 0.1665, 0.0135], ["N", 0.3295, 0.4994, 0.0139], ["N", 0.4972, 0.834, 0.0137], ["N", 0.4983, 0.3351, 0.0132], ["N", 0.6651, 0.6666, 0.0138], ["N", 0.8312, 0.9969, 0.0132], ["N", 0.6694, 0.1694, 0.0139], ["N", 0.8317, 0.5003, 0.0155], ["N", 0.0015, 0.8377, 0.0138], ["N", 0.9989, 0.332, 0.0138], ["Ga", 0.1664, 0.6676, 0.0558], ["Ga", 0.3344, 0.0011, 0.0551], ["Ga", 0.1663, 0.1668, 0.0551], ["Ga", 0.3325, 0.4992, 0.0554], ["Ga", 0.5, 0.8339, 0.0554], ["Ga", 0.4995, 0.3337, 0.0552], ["Ga", 0.6658, 0.6666, 0.0556], ["Ga", 0.8334, 0.9993, 0.0552], ["Ga", 0.6673, 0.167, 0.0556], ["Ga", 0.8329, 0.4997, 0.0565], ["Ga", 0.0008, 0.8348, 0.0556], ["Ga", 0.0003, 0.3326, 0.0555], ["N", 0.0, 0.5, 0.0693], ["N", 0.1667, 0.8333, 0.0693], ["N", 0.0, 0.0, 0.0693], ["N", 0.1667, 0.3333, 0.0693], ["N", 0.3333, 0.6667, 0.0693], ["N", 0.3333, 0.1667, 0.0693], ["N", 0.5, 0.5, 0.0693], ["N", 0.6667, 0.8333, 0.0693], ["N", 0.5, 0.0, 0.0693], ["N", 0.6667, 0.3333, 0.0693], ["N", 0.8333, 0.6667, 0.0693], ["N", 0.8333, 0.1667, 0.0693], ["Ga", 0.0, 0.5, 0.1112], ["Ga", 0.1667, 0.8333, 0.1112], ["Ga", 0.0, 0.0, 0.1112], ["Ga", 0.1667, 0.3333, 0.1112], ["Ga", 0.3333, 0.6667, 0.1112], ["Ga", 0.3333, 0.1667, 0.1112], ["Ga", 0.5, 0.5, 0.1112], ["Ga", 0.6667, 0.8333, 0.1112], ["Ga", 0.5, 0.0, 0.1112], ["Ga", 0.6667, 0.3333, 0.1112], ["Ga", 0.8333, 0.6667, 0.1112], ["Ga", 0.8333, 0.1667, 0.1112], ["N", 0.1667, 0.6667, 0.1249], ["N", 0.3333, 1.0, 0.1249], ["N", 0.1667, 0.1667, 0.1249], ["N", 0.3333, 0.5, 0.1249], ["N", 0.5, 0.8333, 0.1249], ["N", 0.5, 0.3333, 0.1249], ["N", 0.6667, 0.6667, 0.1249], ["N", 0.8333, 1.0, 0.1249], ["N", 0.6667, 0.1667, 0.1249], ["N", 0.8333, 0.5, 0.1249], ["N", 0.0, 0.8333, 0.1249], ["N", 1.0, 0.3333, 0.1249], ["Ga", 0.1667, 0.6667, 0.1668], ["Ga", 0.3333, 1.0, 0.1668], ["Ga", 0.1667, 0.1667, 0.1668], ["Ga", 0.3333, 0.5, 0.1668], ["Ga", 0.5, 0.8333, 0.1668], ["Ga", 0.5, 0.3333, 0.1668], ["Ga", 0.6667, 0.6667, 0.1668], ["Ga", 0.8333, 1.0, 0.1668], ["Ga", 0.6667, 0.1667, 0.1668], ["Ga", 0.8333, 0.5, 0.1668], ["Ga", 0.0, 0.8333, 0.1668], ["Ga", 1.0, 0.3333, 0.1668], ["N", 0.0, 0.5, 0.1805], ["N", 0.1667, 0.8333, 0.1805], ["N", 0.0, 0.0, 0.1805], ["N", 0.1667, 0.3333, 0.1805], ["N", 0.3333, 0.6667, 0.1805], ["N", 0.3333, 0.1667, 0.1805], ["N", 0.5, 0.5, 0.1805], ["N", 0.6667, 0.8333, 0.1805], ["N", 0.5, 0.0, 0.1805], ["N", 0.6667, 0.3333, 0.1805], ["N", 0.8333, 0.6667, 0.1805], ["N", 0.8333, 0.1667, 0.1805], ["Ga", 0.0, 0.5, 0.2224], ["Ga", 0.1667, 0.8333, 0.2224], ["Ga", 0.0, 0.0, 0.2224], ["Ga", 0.1667, 0.3333, 0.2224], ["Ga", 0.3333, 0.6667, 0.2224], ["Ga", 0.3333, 0.1667, 0.2224], ["Ga", 0.5, 0.5, 0.2224], ["Ga", 0.6667, 0.8333, 0.2224], ["Ga", 0.5, 0.0, 0.2224], ["Ga", 0.6667, 0.3333, 0.2224], ["Ga", 0.8333, 0.6667, 0.2224], ["Ga", 0.8333, 0.1667, 0.2224], ["N", 0.1667, 0.6667, 0.2361], ["N", 0.3333, 1.0, 0.2361], ["N", 0.1667, 0.1667, 0.2361], ["N", 0.3333, 0.5, 0.2361], ["N", 0.5, 0.8333, 0.2361], ["N", 0.5, 0.3333, 0.2361], ["N", 0.6667, 0.6667, 0.2361], ["N", 0.8333, 1.0, 0.2361], ["N", 0.6667, 0.1667, 0.2361], ["N", 0.8333, 0.5, 0.2361], ["N", 0.0, 0.8333, 0.2361], ["N", 1.0, 0.3333, 0.2361], ["H", 0.3333, 1.0, 0.258], ["H", 0.1667, 0.1667, 0.258], ["H", 0.3333, 0.5, 0.258], ["H", 0.5, 0.8333, 0.258], ["H", 0.6667, 0.6667, 0.258], ["H", 0.6667, 0.1667, 0.258], ["H", 0.8333, 0.5, 0.258], ["H", 0.0, 0.8333, 0.258], ["H", 1.0, 0.3333, 0.258], ["N", 0.1793, 0.8339, 0.6425], ["N", 0.1707, 0.9971, 0.6923], ["O", 0.0214, 0.3236, 0.9113], ["Ta", 0.9466, 0.2726, 0.7732], ["O", 0.6603, 0.2463, 0.8216], ["Ta", 0.7279, 0.8443, 0.7204], ["N", 0.9017, 0.2272, 0.8567], ["N", 0.2783, 0.0094, 0.9027], ["Mg", 0.3887, 0.9117, 0.8883], ["O", 0.2204, 0.1665, 0.7558], ["O", 0.3053, 0.6538, 0.9612], ["O", 0.7439, 0.9027, 0.8412], ["Ta", 0.8314, 0.5083, 0.9439], ["O", 0.3195, 0.1867, 0.9596], ["Mg", 0.7046, 0.1965, 0.6642], ["O", 0.3516, 0.3286, 0.6884], ["Mg", 0.6148, 0.3513, 0.8895], ["N", 0.1503, 0.3214, 0.9573], ["Ta", 0.6828, 0.6988, 0.8352], ["O", 0.5016, 0.6223, 0.6891], ["Ta", 0.1846, 0.8331, 0.6803], ["O", 0.3517, 0.8667, 0.8467], ["O", 0.9767, 0.5321, 0.911], ["O", 0.4931, 0.5129, 0.6398], ["O", 0.3031, 0.1457, 0.6397], ["N", 0.4712, 0.508, 0.959], ["O", 0.7251, 0.2592, 0.905], ["Ta", 0.0311, 0.4721, 0.7091], ["N", 0.3793, 0.8599, 0.6903], ["O", 0.012, 0.0165, 0.9582], ["N", 0.4265, 0.3348, 0.9042], ["N", 0.1918, 0.3255, 0.6433], ["O", 0.5286, 0.9973, 0.6386], ["O", 0.2313, 0.2788, 0.8585], ["Ta", 0.5183, 0.4754, 0.7106], ["Ta", 0.9287, 0.6654, 0.8843], ["Ta", 0.648, 0.9709, 0.9376], ["O", 0.0079, 0.1274, 0.6863], ["N", 0.6304, 0.816, 0.959], ["O", 0.8671, 0.3736, 0.7865], ["Mg", 0.097, 0.9952, 0.735], ["O", 0.1385, 0.1401, 0.9125], ["Ta", 0.4964, 0.0758, 0.8305], ["N", 0.6987, 0.5409, 0.8153], ["O", 0.748, 0.5325, 0.9098], ["O", 0.5973, 0.1598, 0.6993], ["Ta", 0.8025, 0.4451, 0.821], ["Ta", 0.3195, 0.4946, 0.6623], ["O", 0.9853, 0.4938, 0.9629], ["Ta", 0.6545, 0.9183, 0.7847], ["O", 0.0744, 0.5792, 0.7454], ["Ta", 0.0303, 0.6686, 0.774], ["O", 0.5746, 0.4189, 0.7445], ["N", 0.1033, 0.7185, 0.8688], ["Ta", 0.7637, 0.0416, 0.868], ["Mg", 0.1275, 0.4887, 0.9374], ["O", 0.863, 0.3727, 0.686], ["N", 0.5166, 0.9594, 0.7989], ["Ta", 0.8902, 0.3518, 0.8864], ["Ta", 0.4992, 0.8422, 0.6595], ["O", 0.1312, 0.8637, 0.7626], ["Ta", 0.5301, 0.9908, 0.7152], ["Ta", 0.6386, 0.5618, 0.7755], ["O", 0.2041, 0.5288, 0.8488], ["Ta", 0.8488, 0.5143, 0.6615], ["O", 0.3506, 0.4557, 0.7374], ["Ta", 0.1866, 0.6858, 0.8371], ["N", 0.3584, 0.6684, 0.6417], ["O", 0.8158, 0.6445, 0.6393], ["O", 0.6851, 0.3579, 0.9619], ["N", 0.83, 0.4612, 0.8618], ["O", 0.6723, 0.5076, 0.6873], ["O", 0.8231, 0.1363, 0.6418], ["N", 0.6666, 0.9504, 0.6896], ["O", 0.525, 0.6074, 0.8559], ["O", 0.8408, 0.1357, 0.9605], ["Mg", 0.1038, 0.3214, 0.8361], ["O", 0.7039, 0.3473, 0.641], ["O", 0.85, 0.6594, 0.9637], ["O", 0.9727, 0.3035, 0.734], ["O", 0.015, 0.642, 0.6902], ["O", 0.4626, 0.1932, 0.8618], ["O", 0.9834, 0.5242, 0.6373], ["O", 0.8313, 0.087, 0.7868], ["O", 0.3222, 0.5143, 0.9137], ["O", 0.8381, 0.7304, 0.8592], ["O", 0.8099, 0.8267, 0.6845], ["O", 0.1787, 0.8724, 0.9609], ["Ta", 0.3343, 0.346, 0.9399], ["O", 0.4494, 0.4309, 0.7906], ["Ta", 0.3328, 0.9413, 0.7799], ["Ta", 0.9904, 0.1601, 0.9342], ["N", 0.8148, 0.0375, 0.9079], ["O", 0.844, 0.6224, 0.7672], ["O", 0.6417, 0.6598, 0.7362], ["O", 0.8932, 0.9374, 0.7387], ["N", 0.187, 0.4983, 0.691], ["Ta", 0.8591, 0.0065, 0.664], ["Mg", 0.6636, 0.658, 0.6595], ["Mg", 0.3395, 0.4843, 0.8716], ["O", 0.5501, 0.0314, 0.9609], ["O", 0.6684, 0.8336, 0.6397], ["O", 0.4213, 0.014, 0.7448], ["N", 0.6158, 0.9096, 0.7454], ["N", 0.35, 0.0679, 0.8077], ["N", 0.003, 0.6028, 0.8144], ["Ta", 0.4518, 0.671, 0.9383], ["O", 0.997, 0.0069, 0.639], ["N", 0.1234, 0.3359, 0.7908], ["Ta", 0.1998, 0.1609, 0.6688], ["O", 0.2365, 0.7508, 0.794], ["Ta", 0.2835, 0.3427, 0.7688], ["Ta", 0.1422, 0.9639, 0.9318], ["Ta", 0.3063, 0.1836, 0.8813], ["N", 0.6441, 0.7335, 0.7935], ["N", 0.4946, 0.8338, 0.9142], ["O", 0.592, 0.0352, 0.8661], ["O", 0.9913, 0.8104, 0.9133]]}, "definitions": "The barrier for holes is the channel's valence edge less the insulator's, and that for electrons is the insulator's conduction edge less the channel's. By our own rule, the glass's valence edge passes over one filled level for every 20 anions, which in oxides usually puts it 0.2 to 0.7 eV under the highest, and with nitrogen can put it further. Its conduction edge passes over up to as many empty levels that are spread over fewer than ten atoms.", "run_times": ["r²SCAN and HSE06 on the channel's crystal (4 atoms): 11 s on 16 vCPUs (Intel Xeon).", "melt, quench and vibrations of the glass with PET-MAD, 6 runs (102 atoms): 1,471 to 2,422 s each on 4 vCPUs (AMD EPYC, Intel Xeon).", "r²SCAN relaxation of the glass in the DFT code, 6 runs (102 atoms): 153 to 672 s each on 16 vCPUs (AMD EPYC, Intel Xeon).", "levels of the glass in the DFT code, once with HSE06 and twice with dielectric-dependent PBE0, 6 runs (102 atoms): 241 to 508 s each on 16 vCPUs (AMD EPYC, Intel Xeon).", "melt and quench of the insulator on the channel with PET-MAD, 10 runs (286 atoms): 893 to 1,789 s each on 16 vCPUs (AMD EPYC, Intel Xeon).", "r²SCAN relaxation of the stack in the DFT code, 10 runs (376 atoms): 402 to 567 s each on 16 vCPUs (AMD EPYC, Intel Xeon)."]}